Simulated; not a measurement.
{"formula": "Ba6Zn7F26", "space_group": "C2/m", "property": "phonon spectrum", "method": {"name": "harmonic phonons by finite displacements in r²SCAN", "program": "Our DFT code for the forces and phonopy 4.13 for the interpolation, with our own scripts for the force constants and sums", "known_error": "In our tests of r²SCAN, 11 of 136 crystals with a measured structure had an imaginary mode, and in 7 crystals whose lowest mode was at 20i to 73i cm⁻¹, VASP's lay within 9 cm⁻¹ of it."}, "notes": ["The force constants are from frozen waves at 6 distinct wavevectors, on a superlattice that is at least 11 Å across.", "The LO–TO splitting is from Born charges and ε∞ found by perturbation theory in our DFT code with r²SCAN.", "The zone's boundary is listed only where a wave doubles the cell.", "The dispersion's lines are in the reciprocal axes of the conventional cell, and run from Γ up to the wave that doubles the primitive cell. A point with * is interpolated, which is least sure for the lowest branches, and can make a real mode imaginary. At ζ = 0 the longitudinal modes have their shift for that direction. Only the lowest and the highest modes are listed, and … stands for the rest.", "A negative frequency is an imaginary one.", "Wavevectors q are in the reciprocal axes of the conventional cell.", "The remaining notes are on the crystal's structure and ground state.", "The gap of a halide in r²SCAN is typically 25 to 35% too narrow, by our tests."], "caution": "Some of these results are doubtful; see the notes after them.", "structure": {"cell": {"a": 19.324, "b": 5.913, "c": 12.292, "beta": 128.49}, "sites": [["Ba", "4i", 0.1415, 0, 0.4029], ["Ba", "4i", 0.1582, 0, 0.8991], ["Ba", "4i", 0.3542, 0, 0.8469], ["Zn", "2a", 0, 0, 0], ["Zn", "4h", 0, 0.2436, 0.5], ["Zn", "4i", 0.278, 0, 0.2896], ["Zn", "4i", 0.4842, 0, 0.2199], ["F", "4i", 0.0921, 0, 0.5773], ["F", "4i", 0.1276, 0, 0.1588], ["F", "4i", 0.3553, 0, 0.08], ["F", "4i", 0.388, 0, 0.6704], ["F", "4i", 0.4109, 0, 0.4222], ["F", "8j", 0.0131, 0.2332, 0.6767], ["F", "8j", 0.0203, 0.2496, 0.9087], ["F", "8j", 0.2429, 0.2625, 0.6184], ["F", "8j", 0.2453, 0.2695, 0.8491]], "relaxed_in": "r²SCAN", "starting_structure": "a measured one from the Crystallography Open Database"}, "values": {"has_imaginary_modes": true, "most_imaginary_frequency_cm-1": -52, "most_imaginary_at": "q = (1, 0, 0)", "highest_frequency_cm-1": 496, "optical_frequencies_at_gamma_cm-1": [-41, 40, 41, 57, 58, 59, 61, 62, 70, 71, 73, 77, 78, 81, 87, 87, 92, 98, 98, 102, 102, 104, 110, 113, 116, 117, 122, 122, 127, 132, 134, 141, 141, 141, 144, 148, 148, 149, 153, 154, 157, 160, 162, 163, 167, 168, 177, 177, 178, 183, 186, 186, 193, 193, 198, 198, 204, 204, 206, 212, 215, 216, 216, 222, 224, 230, 233, 236, 236, 237, 240, 251, 252, 254, 255, 258, 263, 269, 277, 280, 285, 285, 287, 297, 299, 305, 307, 312, 318, 323, 327, 333, 336, 356, 369, 372, 373, 382, 385, 390, 392, 396, 404, 405, 413, 419, 441, 444, 457, 465, 477, 483, 485, 495], "frequencies_at_zone_boundary_cm-1": {"q = (1, 0, 0)": [-52, 39, 42, 47, 47, 50, 51, 54, 55, 57, 62, 67, 72, 73, 77, 86, 90, 92, 93, 96, 96, 98, 100, 100, 102, 106, 108, 108, 112, 122, 125, 129, 130, 135, 138, 141, 141, 144, 149, 149, 150, 152, 156, 159, 159, 160, 162, 165, 167, 168, 170, 177, 182, 190, 194, 196, 199, 200, 202, 206, 209, 211, 215, 219, 220, 225, 228, 228, 229, 230, 237, 240, 242, 244, 250, 252, 254, 257, 265, 274, 276, 276, 279, 280, 286, 290, 294, 299, 309, 312, 318, 318, 327, 328, 333, 339, 363, 368, 375, 380, 381, 384, 389, 394, 400, 404, 410, 432, 434, 440, 444, 458, 460, 480, 488, 490, 493], "q = (0, 0, 1/2)": [-43, 31, 32, 34, 44, 50, 53, 53, 58, 60, 65, 69, 69, 79, 81, 82, 82, 84, 88, 89, 94, 97, 99, 100, 104, 108, 109, 110, 113, 119, 122, 126, 133, 135, 136, 140, 142, 144, 147, 150, 152, 155, 156, 157, 160, 163, 168, 168, 168, 172, 175, 178, 181, 188, 190, 195, 198, 199, 199, 203, 208, 214, 216, 217, 218, 219, 225, 229, 233, 236, 237, 238, 243, 244, 247, 248, 251, 260, 269, 273, 278, 278, 281, 285, 285, 291, 292, 296, 298, 310, 319, 323, 327, 328, 337, 346, 361, 365, 369, 375, 375, 381, 383, 395, 409, 410, 413, 420, 442, 444, 453, 462, 465, 474, 480, 490, 496], "q = (1, 0, 1/2)": [-42, 25, 26, 35, 42, 42, 55, 56, 57, 69, 70, 73, 76, 77, 80, 83, 84, 84, 90, 93, 94, 98, 99, 100, 105, 106, 107, 113, 120, 120, 120, 128, 128, 136, 136, 137, 138, 140, 144, 150, 151, 153, 153, 158, 159, 165, 166, 167, 169, 177, 177, 180, 184, 188, 192, 193, 198, 198, 199, 205, 207, 214, 214, 220, 222, 222, 227, 229, 230, 232, 234, 237, 243, 246, 247, 248, 252, 257, 258, 266, 280, 282, 282, 284, 287, 290, 291, 302, 304, 316, 316, 323, 328, 333, 334, 346, 361, 368, 371, 376, 378, 379, 380, 388, 400, 405, 413, 419, 442, 445, 453, 465, 469, 474, 478, 492, 495], "q = (1/2, 1/2, 1/2)": [45, 47, 51, 56, 59, 60, 66, 66, 67, 68, 71, 71, 72, 77, 81, 82, 87, 89, 92, 94, 98, 102, 105, 109, 109, 112, 115, 118, 118, 124, 127, 132, 133, 135, 138, 142, 143, 144, 149, 151, 154, 156, 159, 161, 162, 163, 167, 169, 176, 178, 181, 182, 189, 191, 195, 198, 200, 203, 205, 205, 210, 211, 214, 215, 218, 219, 222, 224, 225, 226, 229, 232, 236, 237, 240, 249, 256, 259, 260, 267, 273, 275, 280, 284, 298, 306, 310, 311, 314, 316, 317, 322, 334, 336, 343, 352, 355, 361, 368, 378, 379, 386, 392, 393, 394, 404, 412, 418, 440, 440, 448, 459, 463, 471, 477, 481, 482], "q = (1/2, 1/2, 0)": [47, 47, 52, 54, 59, 59, 62, 62, 66, 70, 70, 72, 74, 75, 77, 78, 83, 86, 92, 94, 101, 102, 106, 110, 114, 114, 114, 117, 124, 124, 128, 133, 136, 136, 140, 142, 143, 146, 150, 153, 155, 159, 160, 160, 162, 167, 169, 171, 171, 174, 179, 180, 181, 191, 193, 195, 198, 200, 203, 208, 211, 211, 213, 216, 218, 220, 222, 225, 226, 227, 230, 231, 232, 240, 243, 254, 255, 259, 260, 263, 272, 277, 278, 296, 297, 297, 306, 308, 312, 317, 321, 328, 336, 338, 346, 352, 358, 363, 366, 369, 372, 381, 383, 388, 404, 410, 419, 421, 440, 441, 448, 456, 462, 471, 475, 482, 485]}, "dispersion_cm-1": {"(ζ, 0, 0)": {"ζ = 0": [-42, 0, 0, 0, 40, 41, 57, 59, 60, 61, 63, 70, 71, 73, 78, 79, 81, "…", 475, 480, 483, 488, 495], "ζ = 1/2*": [-47, 23, 29, 40, 44, 48, 49, 54, 58, 59, 66, 67, 69, 72, 76, "…", 470, 479, 487, 488, 495], "ζ = 1": [-52, 39, 42, 47, 47, 50, 51, 54, 55, 57, 62, 67, 72, 73, 77, "…", 460, 480, 488, 490, 493]}, "(0, ζ, 0)": {"ζ = 0": [-42, 0, 0, 0, 40, 45, 57, 58, 59, 63, 67, 71, 73, 73, 77, 81, 82, "…", 465, 477, 483, 485, 495], "ζ = 1/2*": [39, 45, 56, 57, 57, 60, 61, 65, 66, 69, 70, 74, 74, 77, 78, "…", 469, 470, 472, 481, 484], "ζ = 1": [-52, 39, 42, 47, 47, 50, 51, 54, 55, 57, 62, 67, 72, 73, 77, "…", 460, 480, 488, 490, 493]}, "(0, 0, ζ)": {"ζ = 0": [-42, 0, 0, 0, 40, 41, 57, 58, 59, 61, 64, 70, 71, 73, 77, 78, 81, "…", 465, 477, 483, 489, 495], "ζ = 1/4*": [-42, 18, 22, 34, 41, 43, 54, 56, 58, 60, 66, 67, 69, 72, 80, "…", 465, 475, 482, 490, 496], "ζ = 1/2": [-43, 31, 32, 34, 44, 50, 53, 53, 58, 61, 65, 69, 69, 79, 81, "…", 465, 474, 480, 490, 496]}}, "density_of_states": {"bin_width_cm-1": 25, "percent_of_modes": [0, 3, 8, 7, 7, 8, 8, 7, 8, 7, 5, 5, 4, 4, 3, 4, 3, 2, 3, 2], "percent_imaginary": 0.4}, "mean_frequency_cm-1": null, "zero_point_energy_meV_per_atom": null, "vibrational_entropy_J_per_K_mol_atoms": null, "isochoric_heat_capacity_J_per_K_mol_atoms": null}, "ground_state": {"method": "r²SCAN", "program": "our DFT code", "energy_above_hull_meV_per_atom": 0, "magnetic_order": "none"}, "notes_on_the_results": {"notes": ["There are imaginary modes at 4 of the 6 wavevectors that were calculated. The lowest calculated mode is 52i cm⁻¹ at the zone-boundary point q = (1, 0, 0). It has 84% of its kinetic energy on F and 12% on Ba. F moves furthest. So the crystal would distort at 0 K, unless zero-point motion prevents it. Heat can make such a structure stable, which harmonic phonons can't show.", "The optical frequencies at Γ are without the shift of the longitudinal modes, which takes none above the highest.", "The sums over the modes don't count as values, since they need every mode to be real. With every imaginary mode, which is 0.4% of all, taken as a real one of the same size, the sums over the zone give a mean frequency of 220 cm⁻¹, a zero-point energy of 41.0 meV per atom, and at 298 K an entropy of 29.4 and a heat capacity of 22.3 J/(K·mol of atoms)."]}, "run_times": {"this_property": ["Our DFT code, r²SCAN single point, 302 runs: from 8 s (39 atoms, 24 k-points) to 68 s (78 atoms, 12 k-points) on 16 vCPUs, summing to 2.2 h.", "Our DFT code, r²SCAN DFPT permittivity and Born charges with their ground state (39 atoms, 24 k-points, further k-points of its own for the field's response): 30 s on 16 vCPUs (Intel Xeon).", "phonopy, phonon spectrum and thermal properties from given force constants (39 atoms): 19 s on 4 vCPUs (AMD EPYC).", "phonopy, phonon density of states from given force constants (39 atoms): 9 s on 4 vCPUs (AMD EPYC).", "phonopy, phonon dispersion from given force constants (39 atoms): 3 s on 4 vCPUs (AMD EPYC).", "Together these used 36 vCPU-hours."]}}